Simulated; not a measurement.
{"formula": "Zn2SiO4", "space_group": "Pnma", "property": "surface energy and band edges", "of": {"face": "(2 1 0)", "termination": "O, with Zn at 0.24 Å and O at 0.39 Å beneath it as cut"}, "method": {"name": "r²SCAN on a slab, with HSE06 for the band edges that are marked so", "program": "dft", "known_error": "In our tests on ten faces, ionisation energies were on average 0.4 eV off in HSE06 and 0.8 in r²SCAN, and up to 1.1 and 1.7 too low (MgO), and seven faces' affinities 0.3 and 0.4 eV off on average, and up to 0.9 and 1.2; the surface energy is untested."}, "notes": ["Those differ slightly, which adds to the error of any difference between the runs, and can by itself fail a check.", "The band edges are the crystal's own, and leave out the face's states in the gap.", "The cut breaks 9.4 Zn–O (1.96 to 1.98 Å) bonds per nm², for the two new faces together.", "The slab is bare and stoichiometric. A learned potential (PET-OMat) chose its cut and starting positions, from which r²SCAN relaxed it, with its middle held. A reconstruction may have been missed.", "The remaining notes are on the crystal's structure and ground state.", "The measured crystal that matches it was made under high pressure, and may be only metastable at normal pressure.", "A real form can lie above another if it is made at high pressure or temperature. DFT can also misrank two forms, as r²SCAN puts rutile above anatase, and hcp Co above bcc.", "The gap in r²SCAN is typically 20 to 30% too narrow, by our tests."], "caution": "The crystal's structure or ground state is in some doubt; see the notes after the results.", "values": {"surface_energy_J_per_m2": 0.82, "ionisation_energy_eV": 7.68, "electron_affinity_eV": 4.31, "ionisation_energy_hse06_eV": 8.58, "electron_affinity_hse06_eV": 3.87, "gap_at_face_eV": 3.0, "filled_surface_states_above_valence_top_eV": 0.38, "tensile_surface_stress_averaged_over_directions_N_per_m": -0.8, "outer_atoms_move_out_from_slab_middle_A": {"O": 0.01}}, "structure": {"cell": {"a": 10.279, "b": 6.657, "c": 5.064}, "sites": [["Zn", "8d", 0.156, 0.0004, 0.1755], ["Si", "4c", 0.4079, 0.25, 0.1767], ["O", "4c", 0.0606, 0.25, 0.2383], ["O", "4c", 0.3878, 0.25, 0.8567], ["O", "8d", 0.1629, 0.5497, 0.795]], "relaxed_in": "r²SCAN", "starting_structure": "a measured one from the Crystallography Open Database", "slab": {"atoms": 140, "thickness_A": 20.3, "surface_cell": {"a": 5.06, "b": 16.82, "gamma": 90.0}}}, "ground_state": {"method": "r²SCAN", "program": "dft", "energy_above_hull_meV_per_atom": 14, "magnetic_order": "none"}, "notes_on_the_results": {"notes": ["The remaining notes are on the crystal's structure and ground state.", "The crystal lies 14 meV per atom above another structure of this formula, a measured one (COD 9007627) in space group R-3."]}, "run_times": {"this_property": ["The learned potential PET-OMat, first guess at the structure, which DFT may not use (28 atoms): 9 s on 4 vCPUs (AMD EPYC).", "The learned potential PET-OMat, screening and relaxations of candidate slabs, 4 runs: from 79 s (at most 128 atoms, 1 face) to 10 min (at most 128 atoms, 12 faces) on 16 vCPUs (AMD EPYC), summing to 18 min.", "r²SCAN relaxation in a fixed cell, 6 runs (cell with vacuum, 5 steps): from 12 s (28 atoms, 12 k-points) to 55 s (140 atoms, 4 k-points) on 16 vCPUs (AMD EPYC), summing to 3.5 min.", "r²SCAN single point, 7 runs (cell with vacuum): from 17 s (84 atoms, 3 k-points) to 66 s (140 atoms, 8 k-points) on 16 vCPUs (AMD EPYC), summing to 3.8 min.", "r²SCAN single point, 5 runs (28 atoms): from 9 s (6 k-points, cell with vacuum) to 27 s (16 k-points, cell with vacuum) on 4 vCPUs (AMD EPYC), summing to 83 s.", "r²SCAN single point with band energies, 3 runs (cell with vacuum): from 43 s (56 atoms, 16 k-points, bands at 22 k-points) to 2.4 min (140 atoms, 8 k-points, bands at 18 k-points) on 16 vCPUs (AMD EPYC), summing to 4.7 min.", "r²SCAN single point with band energies, 2 runs (28 atoms, bands at 1 k-point): 10 s (18 k-points) and 12 s (24 k-points) on 4 vCPUs (AMD EPYC).", "HSE06 single point (28 atoms, 18 k-points): 15 s on 16 vCPUs (AMD EPYC).", "HSE06 single point, 2 runs (cell with vacuum): 96 s (28 atoms, 6 k-points) and 55 min (84 atoms, 3 k-points) on 16 vCPUs (AMD EPYC).", "HSE06 single point (84 atoms, 4 k-points, cell with vacuum): 25 min on 32 vCPUs (AMD EPYC).", "Together these used 37 vCPU-hours.", "These runs were for 3 cuts of its faces together."]}}